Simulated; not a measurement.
{"formula": "Ba4FeRh2O9", "space_group": "P321", "property": "magnetic ground state among collinear orders", "method": {"name": "r²SCAN+U (U = 2.5 eV on Fe)", "program": "dft", "known_error": "On oxides and halides with a U in our tests, it told rightly whether a magnet has a net moment or is an antiferromagnet in 158 of 184, missed measured ordered moments by 0.3 μB on average, and gave an order to 10 of 11 that really have none. Its competing phases and elements may have used any of our builds. Put on one zero, their energies agreed within 0.13 meV per atom in nine of ten, but about one magnetic run in fifty ended in another state."}, "notes": ["The moments are spins alone, and a site's is that within a sphere whose radius is about 0.4 of its atom's shortest bond. That holds only a third to three quarters of a 4d or 5d ion's spin.", "A label such as Fe1 counts that element's sites, in the structure's order."], "caution": "Some of these results are doubtful; see the notes after them.", "values": {"magnetic_order": "ferrimagnetic", "kind_of_order_is_decided_in_this_method": false, "net_moment_μB_per_formula_unit": 2.0, "magnetisation_T": 0.096, "site_moments_μB": {"Fe1": 3.95, "Fe2": [3.94, -3.94], "Rh1": 0.34, "Rh2": [0.37, -0.37], "Rh3": [0.31, -0.31], "O1": 0.04, "O2": 0.13, "O3": [0.04, -0.04], "O4": [0.12, -0.12], "O5": [0.14, -0.14]}, "list_of_orders": [{"order": "the ground state's order (spins opposed in none of the Fe2–Rh2 pairs at 2.74 Å, none at 5.39 Å, all of the Rh2–Rh2 pairs at 5.99 Å and half of the Fe1–Fe2 pairs at 6.18 Å)", "energy_meV_per_magnetic_atom": -0.1}, {"order": "spins opposed in none of the Fe2–Rh2 pairs at 2.74 Å, none at 5.39 Å, 2/3 of the Rh2–Rh2 pairs at 5.99 Å and 1/3 of the Fe1–Fe2 pairs at 6.18 Å", "energy_meV_per_magnetic_atom": 0.0}, {"order": "parallel spins", "energy_meV_per_magnetic_atom": 0}, {"order": "spins opposed in all of the Fe2–Rh2 pairs at 2.74 Å, none at 5.39 Å, none of the Rh2–Rh2 pairs at 5.99 Å and half of the Fe1–Fe2 pairs at 6.18 Å", "energy_meV_per_magnetic_atom": 15.1}]}, "structure": {"cell": {"a": 10.147, "c": 8.129}, "sites": [["Ba", "3e", 0.3622, 0, 0], ["Ba", "3f", 0.3299, 0, 0.5], ["Ba", "6g", 0.027, 0.6942, 0.7525], ["Fe", "1a", 0, 0, 0], ["Fe", "2d", "1/3", "2/3", 0.2406], ["Rh", "2c", 0, 0, 0.3388], ["Rh", "2d", "1/3", "2/3", 0.577], ["Rh", "2d", "1/3", "2/3", 0.9002], ["O", "3f", 0.8446, 0, 0.5], ["O", "6g", 0.0079, 0.1539, 0.1772], ["O", "6g", 0.1687, 0.516, 0.7383], ["O", "6g", 0.19, 0.6801, 0.0615], ["O", "6g", 0.1905, 0.6772, 0.4166]], "relaxed_in": "r²SCAN+U (U = 2.5 eV on Fe)", "starting_structure": "a guess, made by putting other elements into another crystal's structure, and relaxing or resizing it with learned potentials"}, "ground_state": {"method": "r²SCAN+U", "program": "dft", "energy_above_hull_meV_per_atom": 0}, "notes_on_the_results": {"notes": ["By their coarse meshes of k-points, the list's energies can be several meV off.", "The magnetic order is undecided, since the lowest states are too close to rank with confidence. One of them has opposed spins and no net moment, and the values are for another. Spins are parallel out to 5.39 Å, and opposed in all of the Rh2–Rh2 pairs at 5.99 Å and in all of the Fe2–Rh2 pairs at 6.04 Å. That leaves out the Rh atoms with smaller moments.", "This is the lowest state found from 22 collinear starts. The list's distances and energies, per magnetic atom, are from rougher runs with fewer k-points, on the structure relaxed from parallel spins. With the full k-points, and relaxed only where that promised a gain, this state lies 0.1 meV per magnetic atom below parallel spins. Relaxing this order promised next to no gain, so its structure is the one to which the parallel start relaxed. The list leaves out further states, from +0.1 up. The atoms that count as magnetic here are all of the Fe and 1/3 of the Rh.", "The electrons with a U may settle in several states, and this is the lowest that a search found in this cell.", "The crystal has moments on Rh, which has no U, and in our tests on such compounds the gap in r²SCAN+U was typically a third of HSE06's.", "The ground state leaves out spin–orbit coupling, which is strong on Rh, and can change or remove the moments, and with them the order and any gap."]}}